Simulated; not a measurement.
{"formula": "CsHgAmSe3", "space_group": "Cmcm", "property": "magnetic ground state among collinear orders", "method": {"name": "r²SCAN+rVV10", "program": "dft", "known_error": "On compounds of Ce, Yb and the actinides in our tests, it told rightly whether a magnet has a net moment or is an antiferromagnet in 29 of 41, and gave moments to 30 of 43 that have no magnetic order."}, "notes": ["The moments are spins alone, and a site's is that within a sphere whose radius is about 0.4 of its atom's shortest bond.", "A label such as Se1 counts that element's sites, in the structure's order.", "The values with spin–orbit coupling rest on a further run, with no atom moved and the spins started along c. All the others leave it out.", "The polarisation is averaged over about 0.1 eV.", "Nearly all the compounds of Am from which the hull is built are copies of like elements' compounds, so a missing competing phase is likelier than usual.", "A partly filled 5f shell has several states in r²SCAN, and a calculation can end in one that is up to 0.1 eV per atom above the lowest, with another gap and another ranking of the magnetic orders. In our tests against measurement, r²SCAN bound trivalent americium too weakly, by about 0.8 eV for each Am atom, and tetravalent by 0.4. So it can make americium divalent where it really isn't.", "The moments on americium are the spins alone, without the orbital moment. In trivalent americium, the usual kind, the orbital moment cancels the spin, so americium may really have no moment.", "r²SCAN+rVV10 can give a metal moments that are too large, or that the real one lacks, and can choose the wrong order."], "caution": "Some of these results are doubtful; see the notes after them.", "structure": {"cell": {"a": 4.325, "b": 15.72, "c": 11.174}, "sites": [["Cs", "4c", 0, 0.2564, 0.25], ["Hg", "4c", 0, 0.5461, 0.25], ["Am", "4a", 0, 0, 0], ["Se", "4c", 0, 0.938, 0.25], ["Se", "8f", 0, 0.3765, 0.5438]], "relaxed_in": "r²SCAN+rVV10", "starting_structure": "a guess, made by putting other elements into another crystal's structure, with its cell estimated from like compounds, by learned potentials and a fit to DFT's volumes"}, "values": {"magnetic_order": "ferromagnetic", "kind_of_order_is_decided_in_this_method": false, "net_moment_μB_per_formula_unit": 6.0, "magnetisation_T": 0.37, "site_moments_μB": {"Am": 6.04, "Se1": -0.07, "Se2": -0.1}, "spin_polarisation_at_fermi_level_percent": 100, "whole_band_gap_of_the_insulating_spin_eV": 1.96, "with_spin_orbit": {"sizes_of_spin_moments_μB": {"Am": 5.81}, "net_spin_moment_μB_per_formula_unit": 5.85}, "without_it_on_the_same_k_points": {"sizes_of_spin_moments_μB": {"Am": 6.04}, "net_spin_moment_μB_per_formula_unit": 6.0}, "list_of_orders": [{"order": "parallel spins", "energy_meV_per_magnetic_atom": 0}, {"order": "spins opposed in none of the Am–Am pairs at 4.32 Å, none at 5.59 Å and all at 8.15 Å", "energy_meV_per_magnetic_atom": 1.0}, {"order": "spins opposed in none of the Am–Am pairs at 4.32 Å, half at 5.59 Å and none at 8.15 Å", "energy_meV_per_magnetic_atom": 15.0}, {"order": "spins opposed in none of the Am–Am pairs at 4.32 Å, half at 5.59 Å and all at 8.15 Å", "energy_meV_per_magnetic_atom": 15.4}, {"order": "spins opposed in none of the Am–Am pairs at 4.32 Å, all at 5.59 Å and none at 8.15 Å", "energy_meV_per_magnetic_atom": 26}]}, "ground_state": {"method": "r²SCAN+rVV10", "program": "dft", "energy_above_hull_meV_per_atom": 0}, "notes_on_the_results": {"notes": ["By their coarse meshes of k-points, the list's energies can be several meV off.", "The magnetic order is undecided, since the lowest states are too close to rank with confidence. One of them has opposed spins and no net moment, and the values are for another. The pairs that Se bridges at over 140° are Am–Se–Am at 5.59 Å (142°).", "This is the lowest state found from nine collinear starts. The list's distances and energies, per Am, are from rougher runs with fewer k-points, on the structure relaxed from parallel spins. With the full k-points, and relaxed only where that promised a gain, the best other state lies 1.2 meV per Am higher. The list leaves out further states, from +27 up.", "It is a half-metal, with its gap in the minority spin. r²SCAN puts the filled 5f levels of americium too high and the empty ones too low, which can close a gap, and then makes its magnetic order and spin polarisation unreliable."]}}